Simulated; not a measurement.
{"formula": "CsSmGeSe4", "space_group": "P2_12_12_1", "property": "the band gap in the modified Becke–Johnson potential, a semilocal stand-in for a hybrid", "method": {"name": "the mBJ potential, starting from the crystal as relaxed in r²SCAN+rVV10", "program": "VASP 6.6.1", "run_in": "mBJ", "in_general": "Tran and Blaha's potential (2009) is made for gaps. It is self-consistent on the ground state's structure and magnetic order, without spin–orbit coupling. In our tests against measured gaps, it erred by 0.2 eV without bias for 29 common s–p semiconductors, where r²SCAN was 0.55 too low. mBJ averaged 0.7 too low for wide-gap insulators, 0.4 for empty d shells and 1.3 for copper(I). Open d shells can be far off. VASP gives the potential and its levels, and our own scripts find the band edges.", "caveats": ["The authors of mBJ fitted its two parameters to the measured band gaps of 23 solids, and this crystal may have been among them.", "Our PAW files hold the 4f electrons of Sm in the core, as those of a trivalent ion, so its 4f moments and levels are left out unless a method treats that shell by name."]}, "values": {"band_gap_in_mBJ_in_eV": 2.46, "excess_of_the_least_direct_gap_over_the_band_gap_in_mBJ_in_eV": 0.02}, "structure": {"cell": {"a": 6.713, "b": 7.075, "c": 18.255}, "sites": [["Cs", "4a", -0.0012, 0.0085, 0.0304], ["Sm", "4a", 0.2066, 0.5165, 0.7265], ["Ge", "4a", 0.2113, 0.0186, 0.336], ["Se", "4a", 0.0541, 0.7385, 0.8568], ["Se", "4a", 0.0636, 0.5154, 0.0867], ["Se", "4a", 0.0953, 0.2574, 0.8498], ["Se", "4a", 0.1037, 0.0812, 0.2161]], "relaxed_in": "r²SCAN+rVV10", "starting_structure": "a measured one from the Crystallography Open Database"}, "notes_on_the_results": {"notes": ["Band gap in mBJ, by VASP, on the structure that r²SCAN+rVV10 gave: 2.46 eV, indirect, from Γ to the zone-boundary point k = (0.5, 0, 0). The least direct gap is 2.48 eV, at Γ. Here k is in the reciprocal axes of the conventional cell.", "The potential's strength c, which follows from the cell's mean of |∇ρ|/ρ, is 1.26. Becke and Johnson's own potential has c = 1.", "Band gap in r²SCAN+rVV10 itself, by our DFT code in the ground state: 2.05 eV, indirect, from Γ to the zone-boundary point k = (0.5, 0, 0)."]}, "run_times": {"this_calculation": ["VASP, mBJ ground state and band-edge search (28 atoms, 12 k-points): 11 min on 16 vCPUs (Intel Xeon)."]}}